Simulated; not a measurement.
{"formula": "MgPtGa5", "space_group": "P4/mmm", "property": "optical response and colour of a metal", "method": {"name": "r²SCAN", "program": "dft", "known_error": "In our tests on 21 metals, its reflectance near 633 nm missed the measured one by 4 percentage points in the median, but by 19 to 28 in copper, TiN and AuAl₂, and in an earlier test by 38 in VN."}, "notes": ["The spectrum is that of independent particles, without local fields or spin–orbit coupling. The free electrons' damping isn't calculated, but taken as 0.1 eV. The transitions between bands are smeared by 0.1 eV, and their lifetimes, which would smooth peaks and dips, are left out.", "A reflectance is a flat surface's at normal incidence, and the colour is that of its mirror reflection in daylight. They and ε are means over polarisations. The film is free-standing and has that mean ε, and the sunlight is AM1.5G. The sphere is far smaller than the wavelength, and a value for a range is a mean over photon energy. The dip is the lowest clear local minimum from 390 to 750 nm, and its place is only rough.", "The lowest plasmon is taken as the first energy at which ε₁ rises through zero with an ε₂ under 2, or under 5 if that zero is sharp. The strongest peak of energy loss can lie far higher. Over 8 eV ε₁ often grazes zero, so the plasmon can be many eV wide, and another zero could have counted. Its energy hasn't been tested against measurement."], "values": {"unscreened_plasma_energy_of_free_electrons_eV": 6.7, "polarisation_of_plasmon_and_onset": "none, as they are those of the mean ε", "lowest_plasmon_eV": 14.24, "interband_onset_eV": null, "reflectance_percent": {"450 nm": 74, "550 nm": 69, "633 nm": 75, "650 nm": 76}, "permittivity_at_633_nm": {"ε1": -21, "ε2": 26}, "dip_in_reflectance": {"wavelength_nm": 550, "reflectance_percent": 69}, "interband_ε2": {"0.5 eV": 64, "0.75 eV": 63, "1 eV": 65, "1.25 eV": 56, "1.5 eV": 49, "2 eV": 24, "3 eV": 13, "5 eV": 5.8}, "plasmonic_quality_−ε1/ε2_at_633_nm": 0.82, "colour_CIELAB": {"L*": 88, "a*": 3, "b*": -2, "C*": 3}, "sunlight_absorbed_by_an_opaque_piece_percent": 25, "daylight_through_a_10_nm_film_percent": 15, "width_of_hyperbolic_range_eV": 0.0, "absorption_of_a_small_sphere_in_water_um2_per_um3": {"400 to 700 nm": 9.4, "700 to 1350 nm": 2.4}, "mean_interband_ε2_from_800_to_2500_nm": 60}, "structure": {"cell": {"a": 4.409, "c": 6.332}, "sites": [["Mg", "1a", 0, 0, 0], ["Pt", "1b", 0, 0, 0.5], ["Ga", "1c", 0.5, 0.5, 0], ["Ga", "4i", 0, 0.5, 0.2825]], "relaxed_in": "r²SCAN", "starting_structure": "a calculated one from the Alexandria database"}, "ground_state": {"method": "r²SCAN", "program": "dft", "energy_above_hull_meV_per_atom": 107, "magnetic_order": "none"}, "notes_on_the_results": {"notes": ["The free electrons' plasma energy is 6.70 eV (6.7 across c and 6.8 along c). With the transitions between bands, the lowest plasmon lies at 14.24 eV, where the mean ε₁ rises through zero and ε₂, with the free electrons' part, is 0.45.", "The mean ε₂ of the transitions between bands is already over 1 at 0.3 eV, the lowest energy that is looked at, so no onset is given. A clear window, in which it stays under 1 just above the plasmon, is looked for only where the plasmon lies under 5 eV.", "At 633 nm, depending on the polarisation, it reflects 73% across c and 78% along c, a contrast of 5 points.", "The absorption of a small sphere of it in water has no strong, clear peak between 0.5 and 5 eV, but rises to 75 μm² per μm³ by 5 eV. The sphere's plasmon needs ε₁ near −3.5 and a small ε₂."]}, "run_times": {"this_property": ["r²SCAN single point with independent-particle optics (7 atoms, 490 k-points, 245-point k-mesh for the optics, 90 bands, k·p interpolation between the k-points): 26 s on 4 vCPUs (AMD EPYC)."]}}